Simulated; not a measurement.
{"material": "amorphous SiSnO₄ on GaN", "family": "amorphous insulators on GaN and silicon carbide", "design": {"channel": "GaN", "host": "Sn", "guest": "Si", "share": 0.5, "nitrogen": 0}, "what": "one periodic stack of amorphous SiSnO₄ and GaN(0001), with two interfaces", "formula": "Ga120Sn20H18N120O89Si20", "method": "Quenched from the melt with the learned potential PET-MAD, and partly relaxed in r²SCAN with the channel's inner planes held. The barriers use this stack's line-up, HSE06 edges for the channel, and dielectric-dependent PBE0 edges for the vibrating glass. The channel is two mirrored halves, whose backs are capped with hydrogen and face each other across a gap.", "check_against_measurements": {"summary": "Barriers for holes were compared with 18 photoemission values from three groups, mostly of simple oxides on GaN. A change of insulator within one group's values was 0.63 eV off, against 1.03 eV for predicting no change, but among the metal oxides alone it was hardly better than predicting no change. Barriers for electrons failed the same check (1.6 eV off, no better than no change), and oxynitrides, the interface's own dipole and the other properties are unchecked.", "properties": {"barrier for holes": {"bar": "missed, with an error in a change of 0.63 eV, where 0.5 was allowed and predicting no change gives 1.03", "least_change_taken_as_resolved": "0.65 eV"}}, "failed": {"barrier for electrons": "an error in a change of 1.63 eV, against a bar of 0.50 and 1.60 for predicting no change"}}, "caveats": ["The hybrid's gaps of these glasses can miss those of real films by about 2 eV either way. Silica's is 9.9 eV against a measured 8.9 (Afanas'ev and Stesmans, 2000), and MgO's barriers on GaN are 2.3 eV for holes and 0.1 for electrons, against a measured 1.2 and 2.8 (Supardan and colleagues, 2019)."], "caution": "Some of these results are doubtful; see the notes after them.", "against_photoemission": "This very pair wasn't compared. In the check's SiO₂ on GaN, the barrier for holes is within 0.1 eV of the median of 2 series of measurements (whose values span 1.2 eV). This design may miss by another amount.", "quench_ps": 13.8, "barriers_ev": {"electrons": -0.576, "holes": 2.981}, "r2scan_gap_at_one_k_point_ev": 1.479, "largest_force_left_ev_angstrom": 0.116, "structure_from_learned_potential": {"lattice_angstrom": [[9.567, 5.524, 0.0], [-9.567, 5.524, 0.0], [0.0, 0.0, 48.636]], "sites_fractional": [["Ga", 0.003, 0.5052, 0.5783], ["Ga", 0.1662, 0.836, 0.5774], ["Ga", 0.0003, 0.0007, 0.5792], ["Ga", 0.1646, 0.3345, 0.5774], ["Ga", 0.3329, 0.6699, 0.5761], ["Ga", 0.3322, 0.1705, 0.58], ["Ga", 0.502, 0.4995, 0.5764], ["Ga", 0.667, 0.8302, 0.5743], ["Ga", 0.5053, 0.0028, 0.5753], ["Ga", 0.664, 0.3331, 0.5766], ["Ga", 0.8369, 0.6705, 0.5747], ["Ga", 0.835, 0.1714, 0.5782], ["N", 0.1659, 0.6686, 0.5634], ["N", 0.3367, 0.0044, 0.5652], ["N", 0.1658, 0.1684, 0.5643], ["N", 0.3331, 0.5013, 0.5647], ["N", 0.5008, 0.8339, 0.5628], ["N", 0.4972, 0.3313, 0.5636], ["N", 0.667, 0.6656, 0.5613], ["N", 0.8335, 0.0034, 0.565], ["N", 0.6708, 0.1691, 0.5626], ["N", 0.8349, 0.4996, 0.5644], ["N", 0.0026, 0.8392, 0.563], ["N", 0.9994, 0.337, 0.5643], ["Ga", 0.166, 0.6669, 0.5237], ["Ga", 0.3336, 0.0013, 0.5245], ["Ga", 0.1668, 0.1665, 0.5245], ["Ga", 0.3334, 0.4999, 0.5241], ["Ga", 0.5, 0.8333, 0.5231], ["Ga", 0.499, 0.3323, 0.5239], ["Ga", 0.6664, 0.666, 0.5225], ["Ga", 0.8344, 0.0013, 0.5243], ["Ga", 0.6679, 0.1671, 0.5233], ["Ga", 0.8337, 0.4994, 0.524], ["Ga", 0.0007, 0.835, 0.5236], ["Ga", 0.9997, 0.3339, 0.5241], ["N", 0.0, 0.5, 0.5103], ["N", 0.1667, 0.8333, 0.5103], ["N", 0.0, 0.0, 0.5103], ["N", 0.1667, 0.3333, 0.5103], ["N", 0.3333, 0.6667, 0.5103], ["N", 0.3333, 0.1667, 0.5103], ["N", 0.5, 0.5, 0.5103], ["N", 0.6667, 0.8333, 0.5103], ["N", 0.5, 0.0, 0.5103], ["N", 0.6667, 0.3333, 0.5103], ["N", 0.8333, 0.6667, 0.5103], ["N", 0.8333, 0.1667, 0.5103], ["Ga", 0.0, 0.5, 0.4701], ["Ga", 0.1667, 0.8333, 0.4701], ["Ga", 0.0, 0.0, 0.4701], ["Ga", 0.1667, 0.3333, 0.4701], ["Ga", 0.3333, 0.6667, 0.4701], ["Ga", 0.3333, 0.1667, 0.4701], ["Ga", 0.5, 0.5, 0.4701], ["Ga", 0.6667, 0.8333, 0.4701], ["Ga", 0.5, 0.0, 0.4701], ["Ga", 0.6667, 0.3333, 0.4701], ["Ga", 0.8333, 0.6667, 0.4701], ["Ga", 0.8333, 0.1667, 0.4701], ["N", 0.1667, 0.6667, 0.4569], ["N", 0.3333, 1.0, 0.4569], ["N", 0.1667, 0.1667, 0.4569], ["N", 0.3333, 0.5, 0.4569], ["N", 0.5, 0.8333, 0.4569], ["N", 0.5, 0.3333, 0.4569], ["N", 0.6667, 0.6667, 0.4569], ["N", 0.8333, 1.0, 0.4569], ["N", 0.6667, 0.1667, 0.4569], ["N", 0.8333, 0.5, 0.4569], ["N", 0.0, 0.8333, 0.4569], ["N", 1.0, 0.3333, 0.4569], ["Ga", 0.1667, 0.6667, 0.4167], ["Ga", 0.3333, 1.0, 0.4167], ["Ga", 0.1667, 0.1667, 0.4167], ["Ga", 0.3333, 0.5, 0.4167], ["Ga", 0.5, 0.8333, 0.4167], ["Ga", 0.5, 0.3333, 0.4167], ["Ga", 0.6667, 0.6667, 0.4167], ["Ga", 0.8333, 1.0, 0.4167], ["Ga", 0.6667, 0.1667, 0.4167], ["Ga", 0.8333, 0.5, 0.4167], ["Ga", 0.0, 0.8333, 0.4167], ["Ga", 1.0, 0.3333, 0.4167], ["N", 0.0, 0.5, 0.4035], ["N", 0.1667, 0.8333, 0.4035], ["N", 0.0, 0.0, 0.4035], ["N", 0.1667, 0.3333, 0.4035], ["N", 0.3333, 0.6667, 0.4035], ["N", 0.3333, 0.1667, 0.4035], ["N", 0.5, 0.5, 0.4035], ["N", 0.6667, 0.8333, 0.4035], ["N", 0.5, 0.0, 0.4035], ["N", 0.6667, 0.3333, 0.4035], ["N", 0.8333, 0.6667, 0.4035], ["N", 0.8333, 0.1667, 0.4035], ["Ga", 0.0, 0.5, 0.3633], ["Ga", 0.1667, 0.8333, 0.3633], ["Ga", 0.0, 0.0, 0.3633], ["Ga", 0.1667, 0.3333, 0.3633], ["Ga", 0.3333, 0.6667, 0.3633], ["Ga", 0.3333, 0.1667, 0.3633], ["Ga", 0.5, 0.5, 0.3633], ["Ga", 0.6667, 0.8333, 0.3633], ["Ga", 0.5, 0.0, 0.3633], ["Ga", 0.6667, 0.3333, 0.3633], ["Ga", 0.8333, 0.6667, 0.3633], ["Ga", 0.8333, 0.1667, 0.3633], ["N", 0.1667, 0.6667, 0.3501], ["N", 0.3333, 1.0, 0.3501], ["N", 0.1667, 0.1667, 0.3501], ["N", 0.3333, 0.5, 0.3501], ["N", 0.5, 0.8333, 0.3501], ["N", 0.5, 0.3333, 0.3501], ["N", 0.6667, 0.6667, 0.3501], ["N", 0.8333, 1.0, 0.3501], ["N", 0.6667, 0.1667, 0.3501], ["N", 0.8333, 0.5, 0.3501], ["N", 0.0, 0.8333, 0.3501], ["N", 1.0, 0.3333, 0.3501], ["H", 0.3333, 1.0, 0.3292], ["H", 0.1667, 0.1667, 0.3292], ["H", 0.3333, 0.5, 0.3292], ["H", 0.5, 0.8333, 0.3292], ["H", 0.6667, 0.6667, 0.3292], ["H", 0.6667, 0.1667, 0.3292], ["H", 0.8333, 0.5, 0.3292], ["H", 0.0, 0.8333, 0.3292], ["H", 1.0, 0.3333, 0.3292], ["Ga", 0.0035, 0.5017, 0.0013], ["Ga", 0.1756, 0.8299, 0.9938], ["Ga", 0.0029, 0.0023, 0.9976], ["Ga", 0.1659, 0.3339, 0.9983], ["Ga", 0.3359, 0.6639, 0.0013], ["Ga", 0.3192, 0.1531, 0.0007], ["Ga", 0.5013, 0.4947, 0.0001], ["Ga", 0.6663, 0.8303, 0.0016], ["Ga", 0.5032, 0.9994, 0.0007], ["Ga", 0.6659, 0.3302, 0.0009], ["Ga", 0.8321, 0.6655, 0.9984], ["Ga", 0.8337, 0.1696, 0.0016], ["N", 0.1687, 0.667, 0.0132], ["N", 0.3318, 0.9927, 0.0125], ["N", 0.1613, 0.17, 0.014], ["N", 0.3345, 0.4944, 0.0128], ["N", 0.5009, 0.8323, 0.014], ["N", 0.4937, 0.3206, 0.0128], ["N", 0.6663, 0.6629, 0.0138], ["N", 0.8341, 0.0009, 0.0133], ["N", 0.6659, 0.1674, 0.0146], ["N", 0.8317, 0.4985, 0.0131], ["N", 0.0043, 0.8321, 0.0094], ["N", 0.0043, 0.335, 0.0138], ["Ga", 0.1671, 0.668, 0.0529], ["Ga", 0.3323, 0.9978, 0.0525], ["Ga", 0.1653, 0.1674, 0.0533], ["Ga", 0.333, 0.4984, 0.0529], ["Ga", 0.5003, 0.8334, 0.0536], ["Ga", 0.4989, 0.331, 0.0531], ["Ga", 0.6669, 0.666, 0.0533], ["Ga", 0.8342, 0.0003, 0.0531], ["Ga", 0.6664, 0.1668, 0.0539], ["Ga", 0.8331, 0.5002, 0.0531], ["Ga", 0.0017, 0.8335, 0.0512], ["Ga", 0.0015, 0.3337, 0.0534], ["N", 0.0, 0.5, 0.0666], ["N", 0.1667, 0.8333, 0.0666], ["N", 0.0, 0.0, 0.0666], ["N", 0.1667, 0.3333, 0.0666], ["N", 0.3333, 0.6667, 0.0666], ["N", 0.3333, 0.1667, 0.0666], ["N", 0.5, 0.5, 0.0666], ["N", 0.6667, 0.8333, 0.0666], ["N", 0.5, 0.0, 0.0666], ["N", 0.6667, 0.3333, 0.0666], ["N", 0.8333, 0.6667, 0.0666], ["N", 0.8333, 0.1667, 0.0666], ["Ga", 0.0, 0.5, 0.1068], ["Ga", 0.1667, 0.8333, 0.1068], ["Ga", 0.0, 0.0, 0.1068], ["Ga", 0.1667, 0.3333, 0.1068], ["Ga", 0.3333, 0.6667, 0.1068], ["Ga", 0.3333, 0.1667, 0.1068], ["Ga", 0.5, 0.5, 0.1068], ["Ga", 0.6667, 0.8333, 0.1068], ["Ga", 0.5, 0.0, 0.1068], ["Ga", 0.6667, 0.3333, 0.1068], ["Ga", 0.8333, 0.6667, 0.1068], ["Ga", 0.8333, 0.1667, 0.1068], ["N", 0.1667, 0.6667, 0.12], ["N", 0.3333, 1.0, 0.12], ["N", 0.1667, 0.1667, 0.12], ["N", 0.3333, 0.5, 0.12], ["N", 0.5, 0.8333, 0.12], ["N", 0.5, 0.3333, 0.12], ["N", 0.6667, 0.6667, 0.12], ["N", 0.8333, 1.0, 0.12], ["N", 0.6667, 0.1667, 0.12], ["N", 0.8333, 0.5, 0.12], ["N", 0.0, 0.8333, 0.12], ["N", 1.0, 0.3333, 0.12], ["Ga", 0.1667, 0.6667, 0.1602], ["Ga", 0.3333, 1.0, 0.1602], ["Ga", 0.1667, 0.1667, 0.1602], ["Ga", 0.3333, 0.5, 0.1602], ["Ga", 0.5, 0.8333, 0.1602], ["Ga", 0.5, 0.3333, 0.1602], ["Ga", 0.6667, 0.6667, 0.1602], ["Ga", 0.8333, 1.0, 0.1602], ["Ga", 0.6667, 0.1667, 0.1602], ["Ga", 0.8333, 0.5, 0.1602], ["Ga", 0.0, 0.8333, 0.1602], ["Ga", 1.0, 0.3333, 0.1602], ["N", 0.0, 0.5, 0.1734], ["N", 0.1667, 0.8333, 0.1734], ["N", 0.0, 0.0, 0.1734], ["N", 0.1667, 0.3333, 0.1734], ["N", 0.3333, 0.6667, 0.1734], ["N", 0.3333, 0.1667, 0.1734], ["N", 0.5, 0.5, 0.1734], ["N", 0.6667, 0.8333, 0.1734], ["N", 0.5, 0.0, 0.1734], ["N", 0.6667, 0.3333, 0.1734], ["N", 0.8333, 0.6667, 0.1734], ["N", 0.8333, 0.1667, 0.1734], ["Ga", 0.0, 0.5, 0.2136], ["Ga", 0.1667, 0.8333, 0.2136], ["Ga", 0.0, 0.0, 0.2136], ["Ga", 0.1667, 0.3333, 0.2136], ["Ga", 0.3333, 0.6667, 0.2136], ["Ga", 0.3333, 0.1667, 0.2136], ["Ga", 0.5, 0.5, 0.2136], ["Ga", 0.6667, 0.8333, 0.2136], ["Ga", 0.5, 0.0, 0.2136], ["Ga", 0.6667, 0.3333, 0.2136], ["Ga", 0.8333, 0.6667, 0.2136], ["Ga", 0.8333, 0.1667, 0.2136], ["N", 0.1667, 0.6667, 0.2268], ["N", 0.3333, 1.0, 0.2268], ["N", 0.1667, 0.1667, 0.2268], ["N", 0.3333, 0.5, 0.2268], ["N", 0.5, 0.8333, 0.2268], ["N", 0.5, 0.3333, 0.2268], ["N", 0.6667, 0.6667, 0.2268], ["N", 0.8333, 1.0, 0.2268], ["N", 0.6667, 0.1667, 0.2268], ["N", 0.8333, 0.5, 0.2268], ["N", 0.0, 0.8333, 0.2268], ["N", 1.0, 0.3333, 0.2268], ["H", 0.3333, 1.0, 0.2477], ["H", 0.1667, 0.1667, 0.2477], ["H", 0.3333, 0.5, 0.2477], ["H", 0.5, 0.8333, 0.2477], ["H", 0.6667, 0.6667, 0.2477], ["H", 0.6667, 0.1667, 0.2477], ["H", 0.8333, 0.5, 0.2477], ["H", 0.0, 0.8333, 0.2477], ["H", 1.0, 0.3333, 0.2477], ["Sn", 0.7212, 0.2286, 0.6922], ["O", 0.0442, 0.1862, 0.7932], ["Sn", 0.7299, 0.06, 0.8345], ["O", 0.3353, 0.0459, 0.7652], ["O", 0.7777, 0.0524, 0.702], ["O", 0.3781, 0.1469, 0.8244], ["O", 0.0625, 0.9765, 0.8122], ["O", 0.5505, 0.0572, 0.8301], ["O", 0.2289, 0.5996, 0.9173], ["O", 0.2686, 0.1001, 0.9147], ["O", 0.4759, 0.2961, 0.8873], ["O", 0.6919, 0.9458, 0.6556], ["Si", 0.1817, 0.935, 0.7534], ["O", 0.7085, 0.0172, 0.9281], ["O", 0.6159, 0.1491, 0.6584], ["Sn", 0.1423, 0.1287, 0.9392], ["Sn", 0.0432, 0.8958, 0.6931], ["Si", 0.4084, 0.1344, 0.8981], ["O", 0.5093, 0.4929, 0.6897], ["Si", 0.2996, 0.7257, 0.943], ["O", 0.5675, 0.0117, 0.6123], ["O", 0.3284, 0.7283, 0.7076], ["O", 0.2126, 0.9435, 0.7193], ["O", 0.6847, 0.4544, 0.8179], ["O", 0.81, 0.0291, 0.7558], ["Si", 0.6724, 0.506, 0.9491], ["O", 0.0357, 0.5233, 0.6171], ["Si", 0.4957, 0.4449, 0.8979], ["O", 0.1547, 0.5616, 0.6669], ["O", 0.1351, 0.4189, 0.8793], ["O", 0.1169, 0.7822, 0.765], ["O", 0.6847, 0.9521, 0.8683], ["Sn", 0.5254, 0.3029, 0.8001], ["Si", 0.8643, 0.138, 0.7301], ["O", 0.9961, 0.4867, 0.9637], ["O", 0.3645, 0.3289, 0.7922], ["Sn", 0.3441, 0.5728, 0.883], ["O", 0.6539, 0.7752, 0.6982], ["O", 0.916, 0.1896, 0.8601], ["O", 0.1848, 0.2537, 0.8486], ["Si", 0.5703, 0.6468, 0.6764], ["O", 0.6204, 0.3322, 0.7088], ["O", 0.8298, 0.2105, 0.6178], ["O", 0.3163, 0.1831, 0.6173], ["Si", 0.9275, 0.8995, 0.8343], ["O", 0.4302, 0.842, 0.9242], ["O", 0.8343, 0.8862, 0.9168], ["Sn", 0.4733, 0.1715, 0.7377], ["O", 0.3705, 0.0319, 0.8715], ["O", 0.8225, 0.2145, 0.9661], ["O", 0.8877, 0.3552, 0.6713], ["Si", 0.0772, 0.3104, 0.8535], ["O", 0.1929, 0.1068, 0.68], ["Si", 0.1983, 0.5724, 0.7007], ["O", 0.3306, 0.6687, 0.8506], ["O", 0.2728, 0.8728, 0.8272], ["Sn", 0.9227, 0.9755, 0.7779], ["O", 0.1369, 0.8081, 0.6737], ["Sn", 0.1892, 0.2664, 0.701], ["Sn", 0.3338, 0.8934, 0.6928], ["Si", 0.8158, 0.6595, 0.7448], ["O", 0.3449, 0.6461, 0.9646], ["O", 0.1467, 0.8318, 0.6142], ["O", 0.2015, 0.0591, 0.9705], ["O", 0.6043, 0.2756, 0.767], ["Sn", 0.5151, 0.8281, 0.6358], ["O", 0.0011, 0.3818, 0.7709], ["O", 0.9435, 0.0216, 0.9604], ["Sn", 0.1004, 0.3854, 0.9234], ["O", 0.2531, 0.4632, 0.7069], ["O", 0.5283, 0.4601, 0.9648], ["O", 0.0938, 0.2604, 0.6644], ["O", 0.9056, 0.353, 0.9196], ["Si", 0.7586, 0.9228, 0.6827], ["O", 0.8715, 0.7362, 0.8328], ["Si", 0.8546, 0.3558, 0.9509], ["O", 0.0197, 0.5949, 0.8075], ["Sn", 0.2107, 0.1832, 0.8133], ["O", 0.5262, 0.1124, 0.9146], ["O", 0.3483, 0.4303, 0.9112], ["O", 0.0822, 0.0037, 0.755], ["O", 0.6382, 0.2853, 0.6127], ["O", 0.1365, 0.3235, 0.6152], ["O", 0.0376, 0.1787, 0.911], ["Si", 0.6654, 0.1709, 0.6268], ["O", 0.258, 0.6398, 0.7827], ["Si", 0.3941, 0.0173, 0.8393], ["O", 0.8193, 0.9406, 0.8166], ["O", 0.5137, 0.5587, 0.8739], ["Si", 0.7858, 0.9348, 0.9439], ["O", 0.0281, 0.1905, 0.7257], ["O", 0.5253, 0.0251, 0.9643], ["O", 0.5383, 0.512, 0.613], ["Si", 0.5509, 0.4305, 0.715], ["O", 0.9116, 0.9422, 0.6773], ["O", 0.6425, 0.7813, 0.6117], ["Sn", 0.8523, 0.6132, 0.8023], ["O", 0.0754, 0.5526, 0.7217], ["O", 0.6519, 0.5545, 0.7362], ["Si", 0.5498, 0.0018, 0.933], ["Si", 0.6754, 0.6529, 0.6227], ["O", 0.3926, 0.301, 0.7256], ["O", 0.7128, 0.3748, 0.9571], ["Sn", 0.15, 0.1594, 0.636], ["Sn", 0.8642, 0.0255, 0.8885], ["O", 0.9675, 0.9646, 0.864], ["O", 0.8031, 0.2447, 0.7295], ["O", 0.9904, 0.0141, 0.6163], ["O", 0.8063, 0.6428, 0.961], ["O", 0.5021, 0.0572, 0.7097], ["Sn", 0.0144, 0.3653, 0.6422], ["O", 0.213, 0.7892, 0.9581], ["O", 0.8215, 0.6792, 0.6113], ["O", 0.8185, 0.2032, 0.8063], ["O", 0.8227, 0.7543, 0.7728], ["O", 0.6366, 0.5073, 0.917], ["Sn", 0.2214, 0.6784, 0.8197], ["Sn", 0.078, 0.5825, 0.7619], ["O", 0.3377, 0.709, 0.6133], ["O", 0.6727, 0.8261, 0.9644], ["O", 0.8661, 0.56, 0.7615], ["O", 0.6936, 0.6645, 0.6557], ["O", 0.4532, 0.6591, 0.6598], ["Sn", 0.1801, 0.7121, 0.638], ["Si", 0.9817, 0.2953, 0.7978], ["O", 0.158, 0.3117, 0.9577], ["O", 0.3738, 0.8692, 0.6543], ["O", 0.0725, 0.389, 0.8251], ["O", 0.9099, 0.7519, 0.7199]]}, "structure_after_r2scan": {"lattice_angstrom": [[9.567, 5.524, 0.0], [-9.567, 5.524, 0.0], [0.0, 0.0, 48.636]], "sites_fractional": [["Ga", 0.0031, 0.5061, 0.5779], ["Ga", 0.1662, 0.837, 0.5771], ["Ga", 0.0001, 0.0014, 0.5787], ["Ga", 0.1649, 0.336, 0.5767], ["Ga", 0.3331, 0.671, 0.576], ["Ga", 0.3324, 0.1712, 0.5796], ["Ga", 0.5021, 0.5003, 0.5763], ["Ga", 0.6673, 0.8308, 0.5741], ["Ga", 0.5055, 0.0036, 0.575], ["Ga", 0.664, 0.3339, 0.5763], ["Ga", 0.8368, 0.671, 0.5747], ["Ga", 0.835, 0.1724, 0.5776], ["N", 0.1663, 0.6696, 0.5634], ["N", 0.3369, 0.0052, 0.5652], ["N", 0.1661, 0.1694, 0.5642], ["N", 0.3336, 0.5027, 0.5646], ["N", 0.5013, 0.8349, 0.5629], ["N", 0.4974, 0.3322, 0.5636], ["N", 0.6673, 0.6664, 0.5613], ["N", 0.8335, 0.0042, 0.5649], ["N", 0.6708, 0.1699, 0.5626], ["N", 0.8349, 0.5004, 0.5644], ["N", 0.0025, 0.8396, 0.5631], ["N", 0.9993, 0.338, 0.5642], ["Ga", 0.1661, 0.667, 0.5235], ["Ga", 0.3336, 0.0014, 0.5243], ["Ga", 0.1669, 0.1667, 0.5242], ["Ga", 0.3335, 0.5002, 0.5239], ["Ga", 0.5, 0.8334, 0.523], ["Ga", 0.499, 0.3325, 0.5238], ["Ga", 0.6665, 0.6661, 0.5224], ["Ga", 0.8344, 0.0014, 0.524], ["Ga", 0.6678, 0.1673, 0.5231], ["Ga", 0.8337, 0.4997, 0.5238], ["Ga", 0.0006, 0.8349, 0.5235], ["Ga", 0.9997, 0.3341, 0.5238], ["N", 0.0, 0.5, 0.5103], ["N", 0.1667, 0.8333, 0.5103], ["N", 0.0, 0.0, 0.5103], ["N", 0.1667, 0.3333, 0.5103], ["N", 0.3333, 0.6667, 0.5103], ["N", 0.3333, 0.1667, 0.5103], ["N", 0.5, 0.5, 0.5103], ["N", 0.6667, 0.8333, 0.5103], ["N", 0.5, 0.0, 0.5103], ["N", 0.6667, 0.3333, 0.5103], ["N", 0.8333, 0.6667, 0.5103], ["N", 0.8333, 0.1667, 0.5103], ["Ga", 0.0, 0.5, 0.4701], ["Ga", 0.1667, 0.8333, 0.4701], ["Ga", 0.0, 0.0, 0.4701], ["Ga", 0.1667, 0.3333, 0.4701], ["Ga", 0.3333, 0.6667, 0.4701], ["Ga", 0.3333, 0.1667, 0.4701], ["Ga", 0.5, 0.5, 0.4701], ["Ga", 0.6667, 0.8333, 0.4701], ["Ga", 0.5, 0.0, 0.4701], ["Ga", 0.6667, 0.3333, 0.4701], ["Ga", 0.8333, 0.6667, 0.4701], ["Ga", 0.8333, 0.1667, 0.4701], ["N", 0.1667, 0.6667, 0.4569], ["N", 0.3333, 1.0, 0.4569], ["N", 0.1667, 0.1667, 0.4569], ["N", 0.3333, 0.5, 0.4569], ["N", 0.5, 0.8333, 0.4569], ["N", 0.5, 0.3333, 0.4569], ["N", 0.6667, 0.6667, 0.4569], ["N", 0.8333, 1.0, 0.4569], ["N", 0.6667, 0.1667, 0.4569], ["N", 0.8333, 0.5, 0.4569], ["N", 0.0, 0.8333, 0.4569], ["N", 1.0, 0.3333, 0.4569], ["Ga", 0.1667, 0.6667, 0.4167], ["Ga", 0.3333, 1.0, 0.4167], ["Ga", 0.1667, 0.1667, 0.4167], ["Ga", 0.3333, 0.5, 0.4167], ["Ga", 0.5, 0.8333, 0.4167], ["Ga", 0.5, 0.3333, 0.4167], ["Ga", 0.6667, 0.6667, 0.4167], ["Ga", 0.8333, 1.0, 0.4167], ["Ga", 0.6667, 0.1667, 0.4167], ["Ga", 0.8333, 0.5, 0.4167], ["Ga", 0.0, 0.8333, 0.4167], ["Ga", 1.0, 0.3333, 0.4167], ["N", 0.0, 0.5, 0.4035], ["N", 0.1667, 0.8333, 0.4035], ["N", 0.0, 0.0, 0.4035], ["N", 0.1667, 0.3333, 0.4035], ["N", 0.3333, 0.6667, 0.4035], ["N", 0.3333, 0.1667, 0.4035], ["N", 0.5, 0.5, 0.4035], ["N", 0.6667, 0.8333, 0.4035], ["N", 0.5, 0.0, 0.4035], ["N", 0.6667, 0.3333, 0.4035], ["N", 0.8333, 0.6667, 0.4035], ["N", 0.8333, 0.1667, 0.4035], ["Ga", 0.0, 0.5, 0.3633], ["Ga", 0.1667, 0.8333, 0.3633], ["Ga", 0.0, 0.0, 0.3633], ["Ga", 0.1667, 0.3333, 0.3633], ["Ga", 0.3333, 0.6667, 0.3633], ["Ga", 0.3333, 0.1667, 0.3633], ["Ga", 0.5, 0.5, 0.3633], ["Ga", 0.6667, 0.8333, 0.3633], ["Ga", 0.5, 0.0, 0.3633], ["Ga", 0.6667, 0.3333, 0.3633], ["Ga", 0.8333, 0.6667, 0.3633], ["Ga", 0.8333, 0.1667, 0.3633], ["N", 0.1667, 0.6667, 0.3501], ["N", 0.3333, 1.0, 0.3501], ["N", 0.1667, 0.1667, 0.3501], ["N", 0.3333, 0.5, 0.3501], ["N", 0.5, 0.8333, 0.3501], ["N", 0.5, 0.3333, 0.3501], ["N", 0.6667, 0.6667, 0.3501], ["N", 0.8333, 1.0, 0.3501], ["N", 0.6667, 0.1667, 0.3501], ["N", 0.8333, 0.5, 0.3501], ["N", 0.0, 0.8333, 0.3501], ["N", 1.0, 0.3333, 0.3501], ["H", 0.3333, 1.0, 0.3292], ["H", 0.1667, 0.1667, 0.3292], ["H", 0.3333, 0.5, 0.3292], ["H", 0.5, 0.8333, 0.3292], ["H", 0.6667, 0.6667, 0.3292], ["H", 0.6667, 0.1667, 0.3292], ["H", 0.8333, 0.5, 0.3292], ["H", 0.0, 0.8333, 0.3292], ["H", 1.0, 0.3333, 0.3292], ["Ga", 0.0038, 0.5019, 0.0003], ["Ga", 0.175, 0.8325, 0.9944], ["Ga", 0.9995, 0.0016, 0.9987], ["Ga", 0.1673, 0.3329, 0.9991], ["Ga", 0.3351, 0.6638, 0.0007], ["Ga", 0.3165, 0.1505, 0.0018], ["Ga", 0.5057, 0.4928, 0.9999], ["Ga", 0.6652, 0.831, 0.0012], ["Ga", 0.5018, 0.9995, 0.0013], ["Ga", 0.6599, 0.3289, 0.0038], ["Ga", 0.8327, 0.6677, 0.9984], ["Ga", 0.8323, 0.1752, 0.0005], ["N", 0.1684, 0.6672, 0.013], ["N", 0.3316, 0.9924, 0.0132], ["N", 0.1595, 0.1681, 0.0145], ["N", 0.3379, 0.4955, 0.0119], ["N", 0.4999, 0.8319, 0.0137], ["N", 0.4879, 0.318, 0.0143], ["N", 0.6665, 0.664, 0.0136], ["N", 0.8319, 0.004, 0.0128], ["N", 0.6642, 0.1663, 0.0151], ["N", 0.8307, 0.498, 0.0123], ["N", 0.0036, 0.8331, 0.0102], ["N", 0.0048, 0.3359, 0.0133], ["Ga", 0.1672, 0.668, 0.0528], ["Ga", 0.3324, 0.9978, 0.0531], ["Ga", 0.165, 0.1672, 0.0538], ["Ga", 0.3336, 0.4988, 0.0527], ["Ga", 0.5, 0.8331, 0.0535], ["Ga", 0.4976, 0.3311, 0.0542], ["Ga", 0.6669, 0.6664, 0.0533], ["Ga", 0.8336, 0.001, 0.0529], ["Ga", 0.6663, 0.1659, 0.0545], ["Ga", 0.8338, 0.5007, 0.0532], ["Ga", 0.0017, 0.8336, 0.0517], ["Ga", 0.0013, 0.3337, 0.0532], ["N", 0.0, 0.5, 0.0666], ["N", 0.1667, 0.8333, 0.0666], ["N", 0.0, 0.0, 0.0666], ["N", 0.1667, 0.3333, 0.0666], ["N", 0.3333, 0.6667, 0.0666], ["N", 0.3333, 0.1667, 0.0666], ["N", 0.5, 0.5, 0.0666], ["N", 0.6667, 0.8333, 0.0666], ["N", 0.5, 0.0, 0.0666], ["N", 0.6667, 0.3333, 0.0666], ["N", 0.8333, 0.6667, 0.0666], ["N", 0.8333, 0.1667, 0.0666], ["Ga", 0.0, 0.5, 0.1068], ["Ga", 0.1667, 0.8333, 0.1068], ["Ga", 0.0, 0.0, 0.1068], ["Ga", 0.1667, 0.3333, 0.1068], ["Ga", 0.3333, 0.6667, 0.1068], ["Ga", 0.3333, 0.1667, 0.1068], ["Ga", 0.5, 0.5, 0.1068], ["Ga", 0.6667, 0.8333, 0.1068], ["Ga", 0.5, 0.0, 0.1068], ["Ga", 0.6667, 0.3333, 0.1068], ["Ga", 0.8333, 0.6667, 0.1068], ["Ga", 0.8333, 0.1667, 0.1068], ["N", 0.1667, 0.6667, 0.12], ["N", 0.3333, 1.0, 0.12], ["N", 0.1667, 0.1667, 0.12], ["N", 0.3333, 0.5, 0.12], ["N", 0.5, 0.8333, 0.12], ["N", 0.5, 0.3333, 0.12], ["N", 0.6667, 0.6667, 0.12], ["N", 0.8333, 1.0, 0.12], ["N", 0.6667, 0.1667, 0.12], ["N", 0.8333, 0.5, 0.12], ["N", 0.0, 0.8333, 0.12], ["N", 1.0, 0.3333, 0.12], ["Ga", 0.1667, 0.6667, 0.1602], ["Ga", 0.3333, 1.0, 0.1602], ["Ga", 0.1667, 0.1667, 0.1602], ["Ga", 0.3333, 0.5, 0.1602], ["Ga", 0.5, 0.8333, 0.1602], ["Ga", 0.5, 0.3333, 0.1602], ["Ga", 0.6667, 0.6667, 0.1602], ["Ga", 0.8333, 1.0, 0.1602], ["Ga", 0.6667, 0.1667, 0.1602], ["Ga", 0.8333, 0.5, 0.1602], ["Ga", 0.0, 0.8333, 0.1602], ["Ga", 1.0, 0.3333, 0.1602], ["N", 0.0, 0.5, 0.1734], ["N", 0.1667, 0.8333, 0.1734], ["N", 0.0, 0.0, 0.1734], ["N", 0.1667, 0.3333, 0.1734], ["N", 0.3333, 0.6667, 0.1734], ["N", 0.3333, 0.1667, 0.1734], ["N", 0.5, 0.5, 0.1734], ["N", 0.6667, 0.8333, 0.1734], ["N", 0.5, 0.0, 0.1734], ["N", 0.6667, 0.3333, 0.1734], ["N", 0.8333, 0.6667, 0.1734], ["N", 0.8333, 0.1667, 0.1734], ["Ga", 0.0, 0.5, 0.2136], ["Ga", 0.1667, 0.8333, 0.2136], ["Ga", 0.0, 0.0, 0.2136], ["Ga", 0.1667, 0.3333, 0.2136], ["Ga", 0.3333, 0.6667, 0.2136], ["Ga", 0.3333, 0.1667, 0.2136], ["Ga", 0.5, 0.5, 0.2136], ["Ga", 0.6667, 0.8333, 0.2136], ["Ga", 0.5, 0.0, 0.2136], ["Ga", 0.6667, 0.3333, 0.2136], ["Ga", 0.8333, 0.6667, 0.2136], ["Ga", 0.8333, 0.1667, 0.2136], ["N", 0.1667, 0.6667, 0.2268], ["N", 0.3333, 1.0, 0.2268], ["N", 0.1667, 0.1667, 0.2268], ["N", 0.3333, 0.5, 0.2268], ["N", 0.5, 0.8333, 0.2268], ["N", 0.5, 0.3333, 0.2268], ["N", 0.6667, 0.6667, 0.2268], ["N", 0.8333, 1.0, 0.2268], ["N", 0.6667, 0.1667, 0.2268], ["N", 0.8333, 0.5, 0.2268], ["N", 0.0, 0.8333, 0.2268], ["N", 1.0, 0.3333, 0.2268], ["H", 0.3333, 1.0, 0.2477], ["H", 0.1667, 0.1667, 0.2477], ["H", 0.3333, 0.5, 0.2477], ["H", 0.5, 0.8333, 0.2477], ["H", 0.6667, 0.6667, 0.2477], ["H", 0.6667, 0.1667, 0.2477], ["H", 0.8333, 0.5, 0.2477], ["H", 0.0, 0.8333, 0.2477], ["H", 1.0, 0.3333, 0.2477], ["Sn", 0.7214, 0.2332, 0.692], ["O", 0.0491, 0.1952, 0.7921], ["Sn", 0.7417, 0.0775, 0.8356], ["O", 0.3355, 0.0533, 0.7651], ["O", 0.776, 0.0554, 0.7019], ["O", 0.3908, 0.1686, 0.8237], ["O", 0.0653, 0.9858, 0.8115], ["O", 0.5605, 0.0715, 0.8307], ["O", 0.2299, 0.616, 0.9167], ["O", 0.2717, 0.0987, 0.9163], ["O", 0.4754, 0.3166, 0.8924], ["O", 0.6933, 0.9481, 0.6556], ["Si", 0.1821, 0.9414, 0.7536], ["O", 0.7131, 0.0277, 0.9293], ["O", 0.6177, 0.1518, 0.6583], ["Sn", 0.1404, 0.1202, 0.9406], ["Sn", 0.0453, 0.9, 0.6935], ["Si", 0.4156, 0.151, 0.8998], ["O", 0.5094, 0.4978, 0.6905], ["Si", 0.3025, 0.7376, 0.9429], ["O", 0.5681, 0.0134, 0.6122], ["O", 0.3309, 0.7321, 0.7074], ["O", 0.2114, 0.9397, 0.7198], ["O", 0.6846, 0.475, 0.8161], ["O", 0.8064, 0.0313, 0.756], ["Si", 0.6953, 0.5233, 0.9469], ["O", 0.0365, 0.5258, 0.617], ["Si", 0.4876, 0.4648, 0.9011], ["O", 0.1547, 0.5653, 0.6669], ["O", 0.1531, 0.4331, 0.8784], ["O", 0.1168, 0.7909, 0.7667], ["O", 0.6971, 0.97, 0.8692], ["Sn", 0.5288, 0.3226, 0.7983], ["Si", 0.8589, 0.1399, 0.7303], ["O", 0.0135, 0.4999, 0.9627], ["O", 0.363, 0.3388, 0.7902], ["Sn", 0.3436, 0.6077, 0.8835], ["O", 0.6552, 0.7788, 0.6982], ["O", 0.9292, 0.206, 0.8605], ["O", 0.1926, 0.2602, 0.8478], ["Si", 0.5713, 0.6499, 0.6765], ["O", 0.6246, 0.3388, 0.7081], ["O", 0.8305, 0.2135, 0.6178], ["O", 0.3171, 0.1855, 0.6172], ["Si", 0.9319, 0.9116, 0.8342], ["O", 0.4355, 0.8529, 0.9239], ["O", 0.8343, 0.8933, 0.916], ["Sn", 0.4766, 0.1762, 0.7378], ["O", 0.3849, 0.0624, 0.8713], ["O", 0.8108, 0.2402, 0.967], ["O", 0.8913, 0.3564, 0.6719], ["Si", 0.091, 0.3239, 0.8531], ["O", 0.1935, 0.111, 0.682], ["Si", 0.1994, 0.577, 0.7004], ["O", 0.3308, 0.7, 0.8507], ["O", 0.2799, 0.9005, 0.8268], ["Sn", 0.9246, 0.9843, 0.7777], ["O", 0.1379, 0.814, 0.6733], ["Sn", 0.1805, 0.2674, 0.7008], ["Sn", 0.334, 0.8961, 0.6926], ["Si", 0.8178, 0.6643, 0.7448], ["O", 0.3445, 0.6513, 0.9636], ["O", 0.1478, 0.8339, 0.614], ["O", 0.1988, 0.0516, 0.9717], ["O", 0.6076, 0.279, 0.7671], ["Sn", 0.5165, 0.8305, 0.6356], ["O", 0.0075, 0.3933, 0.771], ["O", 0.9413, 0.0223, 0.9604], ["Sn", 0.135, 0.3936, 0.9241], ["O", 0.2507, 0.4648, 0.7067], ["O", 0.5629, 0.4444, 0.9677], ["O", 0.0909, 0.26, 0.6639], ["O", 0.9407, 0.3511, 0.9193], ["Si", 0.7594, 0.9263, 0.6828], ["O", 0.8757, 0.7485, 0.8328], ["Si", 0.8756, 0.3759, 0.9475], ["O", 0.022, 0.6053, 0.8092], ["Sn", 0.2154, 0.1921, 0.8125], ["O", 0.5331, 0.1244, 0.9151], ["O", 0.3413, 0.4468, 0.9149], ["O", 0.0801, 0.0075, 0.7539], ["O", 0.6384, 0.287, 0.6125], ["O", 0.1362, 0.3261, 0.6148], ["O", 0.0574, 0.1827, 0.9103], ["Si", 0.6657, 0.1727, 0.6266], ["O", 0.2624, 0.6577, 0.7828], ["Si", 0.4068, 0.041, 0.8395], ["O", 0.8238, 0.9526, 0.8166], ["O", 0.4963, 0.5696, 0.8757], ["Si", 0.7842, 0.9367, 0.9438], ["O", 0.0235, 0.1954, 0.7263], ["O", 0.5237, 0.0285, 0.9648], ["O", 0.5371, 0.513, 0.613], ["Si", 0.553, 0.4343, 0.7153], ["O", 0.9133, 0.9469, 0.6782], ["O", 0.6427, 0.7822, 0.6117], ["Sn", 0.8597, 0.6288, 0.8022], ["O", 0.0783, 0.561, 0.7216], ["O", 0.6544, 0.5568, 0.7367], ["Si", 0.5547, 0.0127, 0.9336], ["Si", 0.6747, 0.6534, 0.6227], ["O", 0.399, 0.3058, 0.7266], ["O", 0.7549, 0.4159, 0.9414], ["Sn", 0.1503, 0.1642, 0.6348], ["Sn", 0.8783, 0.0425, 0.8892], ["O", 0.9734, 0.9767, 0.8637], ["O", 0.7973, 0.2459, 0.7297], ["O", 0.9915, 0.0149, 0.6161], ["O", 0.8186, 0.6629, 0.9609], ["O", 0.5009, 0.061, 0.7096], ["Sn", 0.0127, 0.3669, 0.6416], ["O", 0.2182, 0.8013, 0.9583], ["O", 0.8205, 0.6787, 0.6114], ["O", 0.8273, 0.2159, 0.8067], ["O", 0.8256, 0.762, 0.7724], ["O", 0.6293, 0.5483, 0.9189], ["Sn", 0.2263, 0.7065, 0.819], ["Sn", 0.0812, 0.5919, 0.7618], ["O", 0.3385, 0.7117, 0.6133], ["O", 0.6697, 0.827, 0.9638], ["O", 0.8708, 0.5677, 0.7618], ["O", 0.6929, 0.665, 0.6557], ["O", 0.4544, 0.6626, 0.6599], ["Sn", 0.1821, 0.7152, 0.6376], ["Si", 0.9904, 0.3068, 0.7978], ["O", 0.1659, 0.3063, 0.9592], ["O", 0.3759, 0.8725, 0.6544], ["O", 0.0847, 0.399, 0.8245], ["O", 0.9103, 0.753, 0.7194]]}, "definitions": "The barrier for holes is the channel's valence edge less the insulator's, and that for electrons is the insulator's conduction edge less the channel's. By our own rule, the glass's valence edge passes over one filled level for every 20 anions, which in oxides usually puts it 0.2 to 0.7 eV under the highest, and with nitrogen can put it further. Its conduction edge passes over up to as many empty levels that are spread over fewer than ten atoms.", "notes_on_the_results": {"known_limit": "Against 12 measured cases on GaN and SiC, ten of this method's conduction edges were within about 0.8 eV, as often high as low. MgO's was about 3 eV too low, and that of an oxide of Al and Ti 1.5 eV too high. So a change in the barrier for electrons between insulators was no better than predicting none. "}, "run_times": ["r²SCAN and HSE06 on the channel's crystal (4 atoms): 11 s on 16 vCPUs (Intel Xeon).", "melt, quench and vibrations of the glass with PET-MAD, 6 runs (114 atoms): 2,376 to 2,597 s each on 4 vCPUs (AMD EPYC).", "r²SCAN relaxation of the glass in the DFT code, 6 runs (114 atoms): 171 to 1,532 s each on 16 vCPUs (AMD EPYC, Intel Xeon).", "levels of the glass in the DFT code, once with HSE06 and twice with dielectric-dependent PBE0, 6 runs (114 atoms): 334 to 746 s each on 16 vCPUs (AMD EPYC, Intel Xeon).", "melt and quench of the insulator on the channel with PET-MAD, 10 runs (297 atoms): 1,121 to 2,163 s each on 16 vCPUs (AMD EPYC, Intel Xeon).", "r²SCAN relaxation of the stack in the DFT code, 10 runs (387 atoms): 401 to 1,126 s each on 16 vCPUs (AMD EPYC, Intel Xeon)."]}